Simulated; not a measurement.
{"material": "A free film of monoclinic (P2₁/c) ZrO2 with (100) faces, 6 layers of cations thick, at its crystal's own lattice, with 3 × (H2O taken up) on each face of the cell", "series": ["A free film of ZrO2 with faces that come from the fluorite cube's {100}, 6 layers of cations thick, at its crystal's own lattice, with 3 × (H2O taken up) on each face of the cell. What changes is the phase and its face.", "A free film of monoclinic (P2₁/c) ZrO2 with (100) faces, 6 layers of cations thick, at its crystal's own lattice, with both faces ended alike. What changes is the ending.", "A free film of a compound in the phase monoclinic (P2₁/c) with (100) faces, 6 layers of cations thick, at its crystal's own lattice, with 3 × (H2O taken up) on each face of the cell. What changes is the compound.", "A free film of monoclinic (P2₁/c) ZrO2 with (100) faces, 6 layers of cations thick, at its crystal's own lattice, with n × (H2O taken up) on each face of the cell. What changes is the number n."], "method": "Plane-wave PAW DFT in VASP 6.6.1, with static nuclei and a 600 eV cutoff, on a neutral periodic film of Zr12O30H12 with 14 Å of vacuum and a dipole correction. It was cut from the crystal's r²SCAN+rVV10 structure (indexed on a cell of 5.130, 5.234 and 5.291 Å at 90.0°, 99.1° and 90.0°), with a face of 5.234 × 5.291 Å at 90.0°. Energies are on a 2×2 k-mesh that is shifted off Γ. Levels are on a 2×2 one with Γ, which can miss a band's edge, and so are HSE06's energies, as differences from r²SCAN+rVV10's. One-shot HSE06 is HSE06's energy and levels on r²SCAN+rVV10's orbitals, without self-consistency. There is no vibrational energy, substrate or electrode. The learned potential PET-MAD, with an electrostatic term of ours, relaxed 633 arrangements of a face on 1 cut of the crystal, with the inside held, and then 48 whole films. It also relaxed 7 starts made from the forms that like films take at another thickness or strain, in a smaller cell or in a like compound. This film comes from such a start. With steps from PET-MAD, r²SCAN+rVV10 relaxed 5 structures, and this is the lowest that keeps the phase. The others ended +0.13, +0.18, +0.20 and +0.24 eV from it. No larger cell was searched, and no other phase unless this film or a like one fell into it. Every atom was free, with no symmetry. The other functionals' values are single points on that structure and on its crystal's. By our own marks, a film keeps its phase if at most a twentieth of its middle layers' bonds break, as few are new, and as vectors they lie within 0.42 Å of the crystal's on average. A bond that moves by over 1.2 Å counts as broken.", "known_errors": ["r²SCAN+rVV10's adsorption energies of water, with no vibrations, against 10 heats measured on oxides' powders: 39% off on average (our mark is 25%), and 10 are too large in size; the changes between them are 59% off (mark 50%), and 26 of 33 go the right way. This missed our marks.", "r²SCAN+rVV10's adsorption energies of water and ammonia, with no vibrations, against 6 from thermal desorption off single faces of TiO2 and MgO: 24% off on average (our mark is 25%), and 5 are too large in size; the changes between them are 40% off (mark 50%), and 6 of 6 go the right way. This met our marks.", "r²SCAN+rVV10's surface energies with water, against 7 measured on powders: 62% off on average (our mark is 25%), and 0 are too large in size; the changes between them are 92% off (mark 50%), and 13 of 17 go the right way. This missed our marks.", "The crystals' ionisation energies in HSE06, one-shot or self-consistent, against 9 from photoemission on oxides and GaN: 7% off on average (our mark is 10%), and 3 are too large in size; the changes between them are 71% off (mark 50%), and 24 of 27 go the right way. This missed our marks.", "A search with twice the effort, from another seed, found a lower form, by over 0.02 J/m², in 3 of 34 films with an ending or moved ions that keep their phase. The largest gain was 0.09 J/m², or 8% of their mean surface energy.", "The records give the forms so found, but a film with no such start may have missed as much.", "With hydrogen on the faces, the levels depend on which of several nearly tied arrangements is lowest. In 33 of our first 94 watered films with several forms, those within 0.1 eV of each other differed by over 0.5 eV in the vacuum's step, and by up to 1.9 eV, or 30% of an ionisation energy.", "In PBEsol, Quantum ESPRESSO's energies for each area differ from VASP's by 1.1% on average, in 82 of our bare films.", "On average over the 319 of our bare ZrO2 films that had both, one-shot HSE06 differs from self-consistent HSE06 by 0.2% in the energy for each area, +0.05 eV (+0.6%) in the ionisation energy and +0.12 eV (+2.4%) in the gap."], "doubts": ["Some of these results are doubtful; see the notes after them."], "thickness_at_the_crystal's_density_nm": 1.52, "r²SCAN+rVV10_phase": "Of the 44 bonds that its middle has as cut, it has broken 0, and it has made 0 new. As vectors they lie 0.03 Å from the crystal's. The coordination there is 6.7. So it keeps its phase.", "energies": {"about": "The film's energy over that of its crystal and the gases, for the area of its two faces, so it's their mean. The cell takes up 6 H2O, as free molecules at 0 K.", "surface_energy_J_per_m2": {"r²SCAN+rVV10": -0.503, "r²SCAN": -0.486, "PBEsol": -0.508, "LDA": -0.953, "one-shot HSE06": -0.311, "HSE06": -0.32}, "the_compound's_usual_phase": "monoclinic (P2₁/c)", "the_film's_energy_over_that_phase's_crystal_and_the_gases_meV_per_cation": {"r²SCAN+rVV10": -145.0, "r²SCAN": -140.1, "PBEsol": -146.5, "LDA": -274.6, "one-shot HSE06": -89.7, "HSE06": -92.1}, "coverage": "10.83 × (H2O taken up) per nm²", "energy_of_the_change_from_the_bare_film_eV": {"for": "each (H2O taken up)", "r²SCAN+rVV10": -1.414, "r²SCAN": -1.277, "PBEsol": -1.213, "LDA": -1.597, "one-shot HSE06": -1.116, "HSE06": -1.12, "methods_agree_on_the_sign": "yes"}}, "r²SCAN+rVV10_stress": {"about": "The film's stress beyond its crystal's, as the mean of its two faces. It's positive where a face would shrink, and x is along the cell's first axis.", "surface_stress_N_per_m": {"xx": 0.39, "yy": -2.38, "xy": -0.01}}, "levels_eV": {"the_top's_vacuum_over_the_bottom's": {"r²SCAN+rVV10": 0.05, "r²SCAN": 0.05, "PBEsol": 0.05, "LDA": 0.05, "HSE06": 0.05}, "about_the_edges": "Against the vacuum beside each face. The film's own edges are its last filled and first empty levels, wherever in the film they lie. The crystal's edges are those of the bulk, placed by the mean potential at the middle layers' cations, so they leave out surface states and confinement.", "the_film's_own_edges": {"r²SCAN+rVV10": {"top": {"ionisation_energy": 5.21, "electron_affinity": 1.03}, "bottom": {"ionisation_energy": 5.16, "electron_affinity": 0.99}, "gap": 4.17}, "one-shot HSE06": {"top": {"ionisation_energy": 5.95, "electron_affinity": 0.68}, "bottom": {"ionisation_energy": 5.9, "electron_affinity": 0.63}, "gap": 5.27}, "HSE06": {"top": {"ionisation_energy": 5.91, "electron_affinity": 0.81}, "bottom": {"ionisation_energy": 5.86, "electron_affinity": 0.76}, "gap": 5.1}}, "the_crystal's_edges": {"r²SCAN+rVV10": {"top": {"ionisation_energy": 5.31, "electron_affinity": 1.17}, "bottom": {"ionisation_energy": 5.26, "electron_affinity": 1.12}, "gap": 4.14}, "one-shot HSE06": {"top": {"ionisation_energy": 6.04, "electron_affinity": 0.73}, "bottom": {"ionisation_energy": 6.0, "electron_affinity": 0.68}, "gap": 5.32}, "HSE06": {"top": {"ionisation_energy": 6.02, "electron_affinity": 0.79}, "bottom": {"ionisation_energy": 5.97, "electron_affinity": 0.74}, "gap": 5.22}}, "change_in_the_crystal's_ionisation_energy_from_the_bare_film_as_the_faces'_mean": {"r²SCAN+rVV10": -2.49, "one-shot HSE06": -2.49, "HSE06": -2.53, "methods_agree_on_the_sign": "yes"}}, "r²SCAN+rVV10_structure": {"about": "Coordinations are Hoppe's effective ones, with their weighted bond lengths. An anion's charge is Bader's, with its hydrogens'. A face's anions are those down to 1.2 Å under its outer layer of cations.", "space_group_within_0.05_A": "P1", "its_cut_leaves_two_like_faces": true, "the_crystal": {"coordination": 6.7, "bond_A": 2.143, "bader_charge_e": 2.67, "anions": ["4 O on 3 cations at 2.10 Å, -1.31 e", "4 O on 4 cations at 2.21 Å, -1.36 e"]}, "layers_of_cations_from_the_top": {"coordination": [6.8, 6.7, 6.7, 6.7, 6.7, 6.8], "bond_A": [2.142, 2.142, 2.142, 2.142, 2.142, 2.142], "bader_charge_e": [2.71, 2.68, 2.67, 2.67, 2.68, 2.71]}, "spacings_between_them_A": [2.793, 2.283, 2.8, 2.283, 2.792], "their_changes_from_the_crystal's_percent": [-0.3, 0.9, 0.0, 0.9, -0.3], "each_face's_anions_and_any_foreign_ones_inside": {"top": ["2 O on 3 cations at 2.10 Å, -1.30 e", "4 OH on 2 cations at 2.20 Å, -0.70 e", "1 OH2 on 0 cations, -0.02 e"], "bottom": ["2 O on 3 cations at 2.10 Å, -1.30 e", "4 OH on 2 cations at 2.20 Å, -0.70 e", "1 OH2 on 0 cations, -0.02 e"]}, "cell_A": [[5.234, 0.0, 0.0], [0.0, 5.291, 0.0], [0.0, 0.0, 35.0]], "fractional_positions": {"H": "0.6306 0.1679 0.8007; 0.6257 0.2539 0.7582; 0.2106 0.3871 0.7481; 0.3789 0.9550 0.7455; 0.9275 0.6435 0.7157; 0.5671 0.1363 0.7070; 0.0676 0.5173 0.2934; 0.4280 0.0098 0.2849; 0.8791 0.6994 0.2550; 0.7132 0.2665 0.2526; 0.1251 0.3935 0.2426; 0.1276 0.4624 0.1993", "O": "0.5166 0.2149 0.7804; 0.1759 0.4060 0.7212; 0.3193 0.9051 0.7204; 0.8016 0.7742 0.7095; 0.6926 0.2727 0.7090; 0.1868 0.7760 0.6543; 0.3112 0.2768 0.6542; 0.8150 0.0740 0.6366; 0.6812 0.5751 0.6361; 0.2552 0.0146 0.5800; 0.2426 0.5146 0.5799; 0.7425 0.9849 0.5658; 0.7556 0.4848 0.5657; 0.1609 0.9055 0.5107; 0.3372 0.4057 0.5107; 0.6610 0.7482 0.4900; 0.8375 0.2481 0.4899; 0.2559 0.1689 0.4349; 0.2429 0.6688 0.4348; 0.7429 0.1391 0.4207; 0.7554 0.6391 0.4207; 0.1816 0.0785 0.3645; 0.3152 0.5796 0.3640; 0.8116 0.3766 0.3464; 0.6875 0.8770 0.3463; 0.1928 0.3806 0.2916; 0.3022 0.8792 0.2912; 0.8201 0.7479 0.2801; 0.6760 0.2470 0.2795; 0.0148 0.4286 0.2203", "Zr": "0.0348 0.0908 0.6854; 0.4667 0.5955 0.6852; 0.5369 0.2541 0.6056; 0.9607 0.7542 0.6055; 0.4584 0.7449 0.5403; 0.0396 0.2450 0.5403; 0.5398 0.4087 0.4603; 0.9586 0.9088 0.4603; 0.4612 0.8993 0.3951; 0.0373 0.3994 0.3951; 0.9671 0.0580 0.3154; 0.5351 0.5625 0.3152"}}, "notes_on_the_results": {"doubts": ["It lies on another cut of the crystal than the one that breaks the fewest bonds, on which it ended higher or left its phase. Like films may lie on either cut, and a difference between them can be mainly due to that.", "The bare film that its change counts from lies on another cut of the crystal, so that change includes rearranging the film from one cut to the other.", "Some of its molecules are on no cation, and can turn at little cost, so its levels and the vacuum's step are those of just one of many nearly tied arrangements."]}, "run_times": ["a crystal's r²SCAN+rVV10 relaxation in VASP, with steps from PET-MAD (12 atoms): 274 s on 16 vCPUs (AMD EPYC).", "a search of the faces with the learned potential PET-MAD, 5 runs (36 to 54 atoms): 123 to 518 s each on 16 vCPUs (AMD EPYC, Intel Xeon).", "a film's r²SCAN+rVV10 relaxation in VASP, with steps from PET-MAD, 7 runs (36 to 54 atoms): 427 to 1,826 s each on 16 vCPUs (AMD EPYC, Intel Xeon).", "relaxations with the learned potential PET-MAD, 5 runs (36 to 54 atoms): 18 to 44 s each on 8 vCPUs (AMD EPYC, Intel Xeon).", "a film's single points in VASP, in r²SCAN+rVV10, r²SCAN, PBEsol and the LDA, with Bader's charges by critic2, 2 runs (36 to 54 atoms): 609 to 698 s each on 16 vCPUs (AMD EPYC, Intel Xeon).", "a film's one-shot HSE06 single point in VASP, after one in r²SCAN+rVV10, 2 runs (36 to 54 atoms): 437 to 480 s each on 16 vCPUs (AMD EPYC, Intel Xeon).", "a film's HSE06 single point in VASP, after one in r²SCAN+rVV10, 2 runs (36 to 54 atoms): 2,737 to 3,163 s each on 32 vCPUs (AMD EPYC).", "a crystal's single points in VASP, in r²SCAN+rVV10, r²SCAN, PBEsol and the LDA, with Bader's charges by critic2 (12 atoms): 187 s on 8 vCPUs (AMD EPYC).", "a crystal's one-shot HSE06 single point in VASP, after one in r²SCAN+rVV10, 2 runs (12 atoms): 177 to 197 s each on 8 vCPUs (AMD EPYC).", "a crystal's HSE06 single point in VASP, after one in r²SCAN+rVV10 (12 atoms): 854 s on 16 vCPUs (AMD EPYC).", "a crystal's single points in VASP, in r²SCAN+rVV10, r²SCAN, PBEsol and the LDA, with Bader's charges by critic2 (12 atoms): 179 s on 16 vCPUs (AMD EPYC).", "a crystal's HSE06 single point in VASP, after one in r²SCAN+rVV10 (12 atoms): 1,148 s on 32 vCPUs (AMD EPYC).", "a molecule's r²SCAN+rVV10 relaxation in VASP, and its single points in the other functionals (3 atoms): 457 s on 16 vCPUs (AMD EPYC)."]}